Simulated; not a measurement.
{"formula": "MoCrNiIr", "space_group": "Pmmm", "property": "Bader charges", "method": {"name": "r²SCAN, with Bader's analysis of the density", "program": "our DFT code", "known_error": "In our tests on over 100 crystals, our DFT code's and VASP's mean charges of an element differed by 0.01 e in the median, and by about 0.3 e at most, in perchlorates, where our DFT code's match a calculation with all the electrons."}, "notes": ["A Bader charge is not an oxidation state: in a salt it's usually smaller, and in an alloy it also counts how the atoms share the space.", "Our own script averages the atoms' charges, and gives any maximum of the density on a bond between two like atoms of a non-metal or metalloid to those atoms.", "Electrons between the atoms, as in an electride, count as an atom's unless the density has a maximum there.", "The values leave out spin–orbit coupling.", "The remaining notes are on the crystal's structure and ground state.", "r²SCAN puts the magnetic metals Cr, Fe and Co too low in energy beside many of their compounds, so one that has been made can seem unstable, most of all where that element is among its competing phases.", "r²SCAN can give a metal moments that are too large, or that the real one lacks, and can choose the wrong order."], "values": {"mean_charges_e": {"Mo": 0.65, "Cr": 0.77, "Ni": -0.27, "Ir": -1.15}, "mean_basin_volumes_Å3": {"Mo": 13.3, "Cr": 9.8, "Ni": 11.4, "Ir": 17.9}}, "structure": {"cell": {"a": 3.697, "b": 3.705, "c": 3.826}, "sites": [["Mo", "1a", 0, 0, 0], ["Cr", "1f", 0.5, 0.5, 0], ["Ni", "1d", 0.5, 0, 0.5], ["Ir", "1g", 0, 0.5, 0.5]], "relaxed_in": "r²SCAN", "starting_structure": "a calculated one from the Alexandria database"}, "ground_state": {"method": "r²SCAN", "program": "our DFT code", "energy_above_hull_meV_per_atom": 79, "magnetic_order": "ferrimagnetic"}, "run_times": {"this_property": ["Our DFT code, r²SCAN single point with Bader charges (4 atoms, 4,056 k-points, spin-polarised): 54 s on 16 vCPUs (Intel Xeon)."]}}